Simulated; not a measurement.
{"material": "amorphous SiO₂/largely crystalline HfO₂ with an oxide layer of In, at 3.6×10¹⁴ cations/cm²", "family": "thinner and thicker dipole layers between amorphous silica and largely crystalline hafnia", "design": {"dopant": "In", "codopant": null, "share": 50, "cations": 4}, "added_cations_1e14_per_cm2": {"In": 3.63}, "method": "Learned potentials made this structure. NEP89 quenched the two films, and PET-MAD relaxed them, and then, with every mass set to 25 u, melted the middle of the stack at 5000 K, held it at 3200 K for 4.5 ps, cooled it to 1400 K in 9 ps and then to 100 K, and relaxed it. r²SCAN at 500 eV (PAW, Γ point, dipole correction) then relaxed it for up to 12 steps, towards 0.12 eV/Å. Atoms tagged 0 stayed where the potentials put them, and those tagged 2 moved as one body. The undoped stacks' and crystalline oxides' values were calculated beforehand in the DFT code, with the same PAW files. A threshold shift is the vacuum step of a blank, which is the same stack with a layer of HfO₂, less this stack's. The blank's layer has as many cations as this one. What HSE06 adds to the blank is taken from a blank with eight. No cell was tested for whether bonds still join the silica to the hafnia.", "check_against_measurements": "At this dose the method failed its check. With La, Al and Y, mean shifts from the blank were 0.165 V off, where predicting no shift gives 0.166, though the three came out in the measured order. From the stack with no layer, which wasn't the check's zero, they were 0.05 V off. The measured values were interpolated or scaled from other doses, and the other elements and quantities are unchecked at this one. No measured shift was compared for In.", "limits": "There is no silicon channel, gate metal or fixed charge, and the layer was put at the interface by hand. The potentials have no explicit long-range electrostatics. PET-MAD's energies favour large dipoles more than r²SCAN's do, so it probably exaggerates differences between layers. The slab's free faces can set its gap. The melt's height is fixed by an assumed volume for each oxide, which the added thickness mostly repeats.", "note": "This is one small glass. Its step scatters from glass to glass by 0.6 to 1.2 V, depending on the layer, so only the mean of many is a prediction. A state's shares are as the DFT code divides it among the atoms, and another division would give other shares.", "zero_of_the_shifts": "The blank only adds HfO₂ to HfO₂, which should shift nothing, yet its vacuum step lies 0.21 ± 0.05 V from that of the stack with no layer, for an unknown cause. So the zero of these shifts is unsure by about that much, and those from the blank were mostly more negative than the measured ones. This layer's mean shift is negative from the blank and positive from the stack with no layer, so the calculation doesn't show which way it moves a threshold.", "threshold_shift_of_all_cells_V": {"mean": -0.152, "standard_error": 0.062, "cells": 127, "mean_from_the_stack_with_no_layer": 0.06}, "r2SCAN": {"vacuum_step_hafnia_less_silica_eV": -1.133, "slab_gap_eV": 2.68, "highest_filled_state_shares": {"O": 0.95, "Si": 0.0, "Hf": 0.01, "In": 0.04}, "lowest_empty_state_shares": {"O": 0.51, "Si": 0.03, "Hf": 0.04, "In": 0.42}, "threshold_shift_V": 0.469, "largest_force_left_eV_per_angstrom": 0.059, "dopants": {"In": {"effective_coordination_number": 4.07, "oxygen_bond_angstrom": 2.098, "share_of_its_oxygens_on_Si": 0.43, "share_of_its_oxygens_on_Hf": 0.64}}, "Si_O_Si_bridges": 44, "oxygens_on_one_Si": 7, "O_O_bonds": 0}, "structure_from_the_learned_potentials": {"cell_angstrom": [10.5, 10.5, 27.0], "elements": "O Si Si O Si Si O O O O O O O O Si Si O Si O O Si O Si O O O O O O O O O Si Si Si Si O Si O O O O O O O O O Si Si Si O O Si O Si Si Si O O Si O Si O O O O O O O O Si O O O O Hf O Hf Hf O O Hf O O Hf O O O O O O O O O Hf O O O O Hf Hf O Hf Hf Hf O O Hf O Hf O O Hf Hf Hf O Hf O Hf Hf O Hf O O O O O O O O O O O O Hf O O Hf O O Hf Hf O O In In O In O O O In O O", "tags": "0011110101001001111010101000011110000011100111111000010001011110000010012121122121112112222211121212122112222122222112121111111221211112222112121111111111", "positions_angstrom": [[3.792, 8.636, 7.458], [7.759, 6.128, 5.725], [9.661, 1.133, 9.24], [2.304, 8.155, 12.205], [0.02, 8.734, 8.754], [0.886, 8.757, 11.729], [2.529, 9.743, 5.529], [4.076, 5.261, 9.684], [0.84, 8.974, 7.332], [9.696, 7.347, 8.774], [9.82, 1.981, 7.861], [0.315, 0.647, 5.841], [0.934, 8.762, 10.108], [5.934, 2.507, 5.435], [5.158, 8.145, 8.2], [4.881, 9.875, 10.559], [8.147, 3.492, 11.697], [3.365, 0.678, 8.641], [9.317, 9.181, 16.375], [5.305, 6.587, 7.817], [0.832, 1.474, 11.906], [7.894, 6.068, 7.336], [4.72, 5.3, 11.193], [7.062, 10.428, 5.389], [6.479, 3.121, 9.612], [6.581, 5.103, 5.277], [7.075, 1.338, 7.587], [5.059, 8.904, 5.152], [7.426, 7.683, 5.316], [5.101, 8.469, 9.75], [10.091, 8.03, 12.35], [6.032, 0.392, 10.127], [7.419, 4.184, 10.43], [0.003, 4.905, 5.864], [1.467, 10.311, 6.614], [2.9, 5.617, 5.658], [6.392, 8.9, 7.457], [5.436, 4.038, 5.742], [4.082, 4.043, 11.976], [4.399, 6.634, 12.098], [8.244, 1.451, 9.866], [0.161, 3.307, 5.711], [8.515, 2.015, 5.538], [6.34, 5.26, 11.028], [0.952, 10.354, 12.388], [0.372, 1.46, 10.334], [2.31, 2.083, 12.234], [9.018, 3.332, 13.059], [6.733, 1.552, 9.173], [7.073, 1.446, 5.969], [10.377, 5.223, 7.463], [4.625, 1.343, 8.166], [3.629, 8.592, 5.822], [8.579, 4.965, 9.55], [6.535, 8.962, 5.818], [9.963, 1.967, 6.241], [4.356, 5.309, 8.082], [10.216, 2.201, 12.826], [9.2, 5.596, 5.143], [3.804, 2.641, 12.755], [3.372, 10.422, 10.047], [3.865, 8.05, 12.666], [9.612, 10.054, 8.872], [1.372, 5.433, 5.19], [4.016, 4.548, 5.071], [2.956, 5.472, 7.284], [5.168, 4.098, 7.358], [2.117, 0.875, 7.688], [7.958, 2.851, 14.228], [3.246, 7.139, 5.251], [9.157, 5.873, 8.316], [4.71, 9.321, 12.059], [4.234, 7.456, 21.929], [4.186, 1.198, 17.643], [0.737, 10.27, 21.884], [5.977, 0.037, 17.727], [4.267, 9.177, 18.261], [0.736, 3.65, 20.394], [4.237, 8.902, 20.407], [9.746, 6.576, 16.061], [5.988, 5.065, 19.912], [2.495, 5.249, 17.795], [7.802, 6.417, 17.882], [8.022, 7.82, 14.449], [4.235, 3.65, 20.396], [9.572, 3.863, 16.299], [7.667, 9.19, 18.259], [5.988, 10.315, 19.922], [0.735, 5.016, 21.869], [7.734, 10.27, 21.883], [7.738, 5.017, 21.869], [2.486, 5.064, 19.913], [7.773, 3.904, 18.195], [0.612, 8.688, 14.673], [2.474, 0.077, 17.836], [7.733, 2.212, 21.925], [2.468, 6.668, 16.268], [7.733, 7.457, 21.927], [5.959, 9.155, 16.288], [5.985, 6.312, 21.499], [7.606, 7.874, 16.469], [4.234, 2.21, 21.927], [0.736, 8.904, 20.409], [0.697, 2.582, 16.617], [7.817, 2.689, 16.435], [2.486, 2.535, 20.112], [9.486, 7.789, 20.117], [7.736, 8.903, 20.408], [9.484, 10.316, 19.927], [5.993, 5.281, 17.778], [5.985, 7.789, 20.116], [2.485, 10.316, 19.924], [9.485, 6.311, 21.499], [9.484, 1.068, 21.508], [2.485, 6.312, 21.499], [0.764, 1.214, 18.086], [9.535, 5.272, 17.769], [0.736, 2.212, 21.924], [9.409, 0.067, 17.816], [5.985, 1.065, 21.506], [2.556, 9.144, 16.449], [0.781, 7.855, 16.656], [0.704, 9.182, 18.241], [6.09, 1.397, 15.838], [0.715, 3.878, 18.266], [6.026, 3.888, 16.29], [2.08, 1.102, 15.798], [9.485, 2.537, 20.113], [4.24, 10.268, 21.881], [0.737, 6.402, 18.121], [4.237, 5.016, 21.869], [5.904, 6.648, 16.202], [9.79, 4.701, 13.38], [9.52, 1.364, 16.182], [4.246, 7.825, 16.58], [9.486, 5.064, 19.911], [5.984, 2.536, 20.113], [7.734, 3.651, 20.394], [2.486, 7.79, 20.117], [4.267, 3.916, 18.185], [4.312, 2.774, 16.304], [2.486, 1.067, 21.507], [7.662, 1.226, 17.907], [0.736, 7.456, 21.928], [6.497, 1.276, 13.724], [9.248, 9.57, 14.174], [3.916, 2.845, 14.346], [9.557, 6.592, 13.875], [4.233, 6.432, 18.065], [4.947, 1.544, 12.426], [7.997, 0.129, 13.113], [2.25, 9.94, 14.511], [2.432, 3.737, 16.392], [3.814, 8.411, 14.263]]}, "structure_after_r2SCAN": {"cell_angstrom": [10.5, 10.5, 27.0], "elements": "O Si Si O Si Si O O O O O O O O Si Si O Si O O Si O Si O O O O O O O O O Si Si Si Si O Si O O O O O O O O O Si Si Si O O Si O Si Si Si O O Si O Si O O O O O O O O Si O O O O Hf O Hf Hf O O Hf O O Hf O O O O O O O O O Hf O O O O Hf Hf O Hf Hf Hf O O Hf O Hf O O Hf Hf Hf O Hf O Hf Hf O Hf O O O O O O O O O O O O Hf O O Hf O O Hf Hf O O In In O In O O O In O O", "tags": "0011110101001001111010101000011110000011100111111000010001011110000010012121122121112112222211121212122112222122222112121111111221211112222112121111111111", "positions_angstrom": [[3.792, 8.636, 7.458], [7.759, 6.128, 5.725], [9.611, 1.09, 9.195], [2.304, 8.092, 12.059], [-0.014, 8.732, 8.708], [0.883, 8.695, 11.598], [2.529, 9.743, 5.529], [4.054, 5.248, 9.664], [0.84, 8.974, 7.332], [9.684, 7.341, 8.774], [9.82, 1.981, 7.861], [0.315, 0.647, 5.841], [0.967, 8.804, 9.994], [5.934, 2.507, 5.435], [5.158, 8.145, 8.2], [4.873, 9.867, 10.55], [8.155, 3.427, 11.584], [3.361, 0.692, 8.646], [9.206, 9.106, 16.099], [5.305, 6.587, 7.817], [0.807, 1.402, 11.799], [7.894, 6.068, 7.336], [4.724, 5.256, 11.152], [7.062, 10.428, 5.389], [6.45, 3.098, 9.572], [6.581, 5.103, 5.277], [7.075, 1.338, 7.587], [5.059, 8.904, 5.152], [7.426, 7.683, 5.316], [5.076, 8.453, 9.748], [10.062, 7.945, 12.108], [6.046, 0.331, 10.075], [7.407, 4.156, 10.367], [0.003, 4.905, 5.864], [1.467, 10.311, 6.614], [2.9, 5.617, 5.658], [6.392, 8.9, 7.457], [5.436, 4.038, 5.742], [4.06, 3.996, 11.892], [4.408, 6.578, 12.052], [8.219, 1.428, 9.851], [0.161, 3.307, 5.711], [8.515, 2.015, 5.538], [6.339, 5.224, 10.988], [0.952, 10.285, 12.291], [0.35, 1.378, 10.246], [2.278, 2.031, 12.04], [9.006, 3.246, 12.94], [6.711, 1.527, 9.159], [7.073, 1.446, 5.969], [10.377, 5.223, 7.463], [4.625, 1.343, 8.166], [3.629, 8.592, 5.822], [8.575, 4.951, 9.524], [6.535, 8.962, 5.818], [9.963, 1.967, 6.241], [4.356, 5.309, 8.082], [10.199, 2.102, 12.744], [9.2, 5.596, 5.143], [3.766, 2.554, 12.564], [3.368, 10.422, 10.039], [3.848, 7.987, 12.573], [9.532, 10.02, 8.8], [1.372, 5.433, 5.19], [4.016, 4.548, 5.071], [2.956, 5.472, 7.284], [5.168, 4.098, 7.358], [2.117, 0.875, 7.688], [7.887, 2.759, 14.043], [3.246, 7.139, 5.251], [9.157, 5.873, 8.316], [4.691, 9.291, 12.043], [4.126, 7.38, 21.656], [4.077, 1.103, 17.385], [0.628, 10.195, 21.611], [5.878, -0.059, 17.464], [4.176, 9.097, 17.993], [0.628, 3.575, 20.121], [4.128, 8.826, 20.134], [9.633, 6.489, 15.82], [5.88, 4.99, 19.639], [2.386, 5.164, 17.526], [7.696, 6.339, 17.607], [7.944, 7.72, 14.174], [4.127, 3.574, 20.123], [9.465, 3.778, 16.051], [7.561, 9.1, 17.979], [5.88, 10.24, 19.649], [0.627, 4.94, 21.596], [7.625, 10.194, 21.61], [7.63, 4.941, 21.596], [2.378, 4.989, 19.64], [7.669, 3.832, 17.939], [0.524, 8.554, 14.427], [2.352, 0.007, 17.585], [7.625, 2.136, 21.652], [2.351, 6.572, 16.012], [7.625, 7.381, 21.654], [5.863, 9.078, 16.009], [5.876, 6.236, 21.226], [7.495, 7.785, 16.191], [4.125, 2.134, 21.654], [0.628, 8.828, 20.136], [0.594, 2.5, 16.354], [7.718, 2.602, 16.215], [2.378, 2.46, 19.838], [9.378, 7.714, 19.844], [7.627, 8.828, 20.135], [9.376, 10.24, 19.654], [5.891, 5.21, 17.511], [5.876, 7.713, 19.843], [2.377, 10.241, 19.651], [9.376, 6.235, 21.226], [9.376, 0.993, 21.235], [2.377, 6.236, 21.226], [0.659, 1.153, 17.842], [9.428, 5.191, 17.509], [0.627, 2.137, 21.65], [9.305, -0.016, 17.553], [5.877, 0.989, 21.233], [2.428, 9.051, 16.229], [0.676, 7.758, 16.42], [0.578, 9.113, 17.974], [6.007, 1.302, 15.604], [0.616, 3.808, 17.99], [5.932, 3.81, 16.036], [1.934, 0.998, 15.558], [9.376, 2.461, 19.84], [4.131, 10.192, 21.608], [0.629, 6.328, 17.879], [4.128, 4.94, 21.596], [5.796, 6.567, 15.936], [9.801, 4.601, 13.257], [9.416, 1.277, 15.937], [4.14, 7.745, 16.329], [9.378, 4.989, 19.638], [5.875, 2.461, 19.84], [7.626, 3.576, 20.121], [2.378, 7.715, 19.844], [4.168, 3.834, 17.928], [4.231, 2.687, 16.096], [2.377, 0.991, 21.234], [7.557, 1.141, 17.672], [0.627, 7.381, 21.655], [6.44, 1.18, 13.505], [9.16, 9.477, 13.931], [3.846, 2.667, 14.152], [9.526, 6.519, 13.647], [4.126, 6.339, 17.799], [4.912, 1.481, 12.175], [7.936, 0.051, 12.853], [2.141, 9.85, 14.296], [2.345, 3.64, 16.138], [3.736, 8.317, 14.158]]}, "run_times": ["melt and quench of 2 cells with the learned potential PET-MAD, 64 runs (154 atoms): 1,990 to 5,156 s each on 4 vCPUs (AMD EPYC, Intel Xeon).", "r²SCAN relaxation, 127 runs (154 atoms): 94 to 569 s each on 16 vCPUs (AMD EPYC, Intel Xeon).", "HSE06 single point, 4 runs (154 atoms): 332 to 412 s each on 16 vCPUs (AMD EPYC)."]}